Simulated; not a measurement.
{"formula": "Sc4Ru3Ag", "space_group": "R-3m", "property": "orbital make-up of the electronic states", "method": {"name": "r²SCAN, with Löwdin's projections of the states", "program": "our DFT code", "known_error": "In our tests on 61 crystals, our DFT code and VASP agreed within 0.05 eV on a centre and 1 point on a share nine times in ten, but another choice of orbitals often changes a share by 10 to 60% of itself, and typically moves a centre by 0.1 eV, or by 0.3 for an early metal's d and 0.7 for a metal's p."}, "notes": ["Our DFT code projects the states on free atoms' orbitals, made orthogonal by Löwdin's method, and our own script averages over energy, so counts and shares are approximate.", "A shell's centre is the mean energy of the middle 80% of its filled states, over all its element's atoms, and its marks are the means around their 10% and 90% points. Its count includes its share of the bonds, so a formally empty shell has one too.", "Energies are from the Fermi level, and states are counted down to −12 eV, or −17 for Sc 3d. A shell may have gaps between its marks, so its centre is a mean and needn't be a level. Weight in a distant band can pull a mark far out, and the centre too.", "Densities of states are of both spins, and are converged to about 5%, except beside narrow peaks and in dips. Those at the Fermi level are averaged over about 0.1 eV, so beside a steep edge they take in its tail.", "The rest of the states lies in shells that aren't named, such as most elements' outer s, or in no orbital, as between the atoms. Most metals' empty p shells aren't projected on, so their neighbours' counts and shares take in part of that weight.", "The d shell of Sc is wide enough to take in part of the neighbours' states, so its weight in the filled states and at the Fermi level can be too high."], "values": {"filled_shells": {"Sc 3d": {"electrons_per_atom": 1.8, "centre_eV": -1.89, "lower_mark_eV": -3.8, "upper_mark_eV": -0.4}, "Ru 4d": {"electrons_per_atom": 7.6, "centre_eV": -1.82, "lower_mark_eV": -3.0, "upper_mark_eV": -0.8}, "Ag 4d": {"electrons_per_atom": 9.7, "centre_eV": -5.58, "lower_mark_eV": -5.7, "upper_mark_eV": -5.1}}, "states_at_the_fermi_level_per_eV_per_atom": 0.41, "mean_states_per_eV_per_atom_in_ranges_from_the_fermi_level": {"−1.5 to 0 eV": 1.02, "−0.3 to 0 eV": 0.48, "0 to 0.3 eV": 0.34, "0 to 1.5 eV": 0.44}, "shares_at_the_fermi_level_percent": {"Sc 3d": 42, "Ru 4d": 27, "Ag 4d": 2, "the rest": 30}, "states_at_the_fermi_level_per_eV_per_atom_of_its_element": {"Sc 3d": 0.34, "Ru 4d": 0.29, "Ag 4d": 0.05}}, "structure": {"cell": {"a": 4.594, "c": 22.298}, "sites": [["Sc", "6c", 0, 0, 0.1205], ["Sc", "6c", 0, 0, 0.3707], ["Ru", "3a", 0, 0, 0], ["Ru", "6c", 0, 0, 0.2489], ["Ag", "3b", 0, 0, 0.5]], "relaxed_in": "r²SCAN", "starting_structure": "a calculated one from the Alexandria database"}, "ground_state": {"method": "r²SCAN", "program": "our DFT code", "energy_above_hull_meV_per_atom": 17, "magnetic_order": "none"}, "notes_on_the_results": {"notes": ["Within 1.5 eV of the Fermi level the density of states, per eV and atom and averaged over about 0.1 eV, is highest (1.82) at the lower end of that range. Within 1.5 eV of the Fermi level it is lowest (0.32) at +0.20 eV."]}, "run_times": {"this_property": ["Our DFT code, r²SCAN single point with density of states (8 atoms, 9×9×9 k-mesh, 17×17×17 k-mesh for the density of states): 27 s on 16 vCPUs (AMD EPYC)."]}}